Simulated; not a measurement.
{"formula": "InSn2Bi", "space_group": "I-42d", "property": "plasma frequency and Fermi velocity", "method": {"name": "r²SCAN+rVV10", "program": "The DFT code and BoltzTraP2 26.3.1", "known_error": "In our tests on 28 metals, its plasma frequencies missed the measured ones by 13% in the median and were mostly too high, most of all in the magnets Fe and FeSn, at 1.7 and 2.6 times the measured."}, "notes": ["BoltzTraP2 interpolated the bands from 1221 irreducible k-points. The sums over the Fermi surface are at 300 K, without spin–orbit coupling. The plasma frequency is Drude's, unscreened. All electrons are taken to have one mean free path λ, which isn't calculated. Correlations that make electrons heavier are left out."], "structure": {"cell": {"a": 6.64, "c": 13.374}, "sites": [["In", "4a", 0, 0, 0], ["Sn", "8d", 0.2331, 0.25, 0.125], ["Bi", "4b", 0, 0, 0.5]], "relaxed_in": "r²SCAN+rVV10", "starting_structure": "a calculated one from the Alexandria database"}, "values": {"plasma_frequency_eV": 1.58, "rms_fermi_velocity_1e5_m_per_s": 5.69, "resistivity_times_mean_free_path_1e-16_ohm_m2": 117, "lowest_plasma_frequency_eV": 1.57, "highest_plasma_frequency_eV": 1.6, "resistivity_times_mean_free_path_along_best_axis_1e-16_ohm_m2": 116, "resistivity_times_mean_free_path_along_worst_axis_1e-16_ohm_m2": 118}, "ground_state": {"method": "r²SCAN+rVV10", "program": "dft", "energy_above_hull_meV_per_atom": 101, "magnetic_order": "none"}, "notes_on_the_results": {"notes": ["The plasma frequency is 1.57 eV in the ab plane and 1.60 along c, with a root mean square of 1.58. On their own k-mesh, these sums have 0.11 states per eV and atom at the Fermi level.", "The resistivity times λ is 118 × 10⁻¹⁶ Ω m² in the ab plane and 116 along c, with a harmonic mean of 117.", "The remaining notes are on the crystal's structure and ground state.", "Spin–orbit coupling takes the ground state's density of states at the Fermi level from 0.11 to 0.13 per eV per atom."]}, "run_times": {"this_property": ["r²SCAN+rVV10 single point with band energies (8 atoms, 147 k-points, bands at 30 k-points): 35 s on 4 vCPUs (Intel Xeon).", "r²SCAN+rVV10 single point with band energies, 8 runs (8 atoms, 147 k-points): from 15 s (bands at 84 k-points) to 77 s (bands at 320 k-points) on 16 vCPUs, summing to 5.1 min.", "BoltzTraP2, band interpolation and Boltzmann transport, 5 runs (8 atoms, 4 bands): from 3 s (30 irreducible k-points) to 10 s (1,221 irreducible k-points) on 4 vCPUs (Intel Xeon), summing to 24 s.", "Together these used 86 vCPU-minutes."]}}